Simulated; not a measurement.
{"formula": "CuNiP2O7", "space_group": "C2", "property": "lattice thermal conductivity", "of": {"temperature_K": 300}, "method": {"name": "the phonons' Boltzmann equation with three-phonon, four-phonon and isotope scattering but none by spins, and wave-like tunnelling between branches, on forces from r²SCAN+U", "program": "The DFT code, and phono3py 4.13, with our own scripts for the force constants, the four-phonon rates and the isotopes' scattering", "known_error": "In our test of r²SCAN near 300 K on 7 crystals with such strongly damped phonons, it was typically a factor of 1.4 from the measured value, and mostly too low. None of those was a metal or a magnet, or held hydrogen. Our first tests had four-phonon rates from the quartic constants alone. With this record's method, on r²SCAN's or r²SCAN+rVV10's forces from the DFT code, 68 crystals' conductivities near 300 K lay a median of 12% above their measured values, and missed them by a factor of 1.3 on average. Most of those have no molecular ion."}, "notes": ["The crystal is taken as perfectly ordered, and any mixing of its elements on one kind of site, as in a solid solution, would usually lower the conductivity, and greatly if their masses differ widely.", "The conductivity is a mean over directions, for the perfect lattice as it is at 0 K, whether or not that survives to this temperature.", "The force constants were fitted to the forces in 70 randomly displaced supercells, with Born charges found by perturbation theory with PBEsol+U, on the crystal as relaxed in that, with a U of 7 eV on Cu and 6.2 eV on Ni.", "The forces are those of the antiferromagnetic state that was calculated, at 0 K. Heat that the spins carry is left out, and so is their scattering of phonons. That scattering would lower the lattice's part, above all where the spins are disordered. In our test at 300 K, MnF₂, MnO and MnTe, and NiO and Fe₂O₃ with a U, came out at 0.7 to 1.4 times their measured conductivities, but Cr₂O₃ at 3.4 times.", "The strongest bonds set the cubic forces' share, which says little of a loosely held atom.", "The carriers' medians are weighted by the heat that each mode carries, and that of the free path needn't be the product of the other two. These medians follow whichever modes still carry the heat, so more scattering can raise them.", "Branches are counted from the lowest at each wavevector.", "The phonons' mesh has 770 wavevectors, and a listed mode's share of the heat is that of all its equivalent wavevectors together. The modes nearest Γ also stand for the longer waves that the mesh misses, so their shares, and those of the lowest frequencies, depend on the mesh. The four-phonon rates are sampled at random, so the lifetime and share of a mode that is scattered mostly that way can be far off.", "Tunnelling between branches is in the conductivity, and is left out of the shares of the heat and of the medians.", "An element's sites are numbered in the order in which the structure lists them.", "The heat capacity and the diffusivity too are the vibrations' alone.", "Wavevectors q are in the reciprocal axes of the conventional cell.", "The remaining notes are on the crystal's structure and ground state.", "r²SCAN binds monovalent Cu in oxides too weakly against divalent Cu and the metal, by about 0.1 eV for each Cu atom in our test against measurement. So it makes Cu₂O unstable against CuO and Cu, though the real one is stable.", "r²SCAN+U can choose the wrong magnetic order, or give one to a crystal that really has none."], "caution": "Some of these results are doubtful; see the notes after them.", "structure": {"cell": {"a": 6.587, "b": 8.198, "c": 4.51, "beta": 106.11}, "sites": [["Cu", "2a", 0, 0, 0], ["Ni", "2a", 0, 0.3746, 0], ["P", "4c", 0.2084, 0.6991, 0.4077], ["O", "2b", 0, 0.7418, 0.5], ["O", "4c", 0.1206, 0.1875, 0.282], ["O", "4c", 0.1941, 0.5412, 0.2371], ["O", "4c", 0.2314, 0.848, 0.2118]], "relaxed_in": "r²SCAN+U (U = 2.4 eV on Ni)", "starting_structure": "a calculated one from the Open Quantum Materials Database"}, "values": {"conductivity_W_per_m_K": 1.5, "conductivity_by_axis_W_per_m_K": {"a": 1.2, "b": 1.6, "c": 1.6}, "principal_conductivities_W_per_m_K": [1.1, 1.6, 2.0], "isotopically_pure_conductivity_W_per_m_K": 1.5, "conductivity_in_100_nm_grains_W_per_m_K": 1.5, "conductivity_by_axis_within_one_100_nm_grain_W_per_m_K": {"a": 1.2, "b": 1.6, "c": 1.5}, "frequency_below_which_heat_is_carried_in_100_nm_grains_cm-1": {"50%": 176, "90%": 409}, "percent_of_heat_by_the_lowest_three_branches_in_100_nm_grains": 27, "lattice_thermal_diffusivity_mm2_per_s": 0.6, "isochoric_heat_capacity_MJ_per_m3_K": 2.57, "heat_carriers": {"median_free_path_nm": null, "median_speed_km_per_s": 2.2, "median_lifetime_ps": null, "percent_of_heat_capacity_that_carries_half_the_heat": null}, "frequency_below_which_heat_is_carried_cm-1": {"50%": 173, "90%": 405}, "percent_of_heat_by_frequency_cm-1": {"0 to 100": 26, "100 to 200": 31, "200 to 300": 23, "300 to 400": 9, "400 to 500": 2, "500 to 600": 5, "over 600": 3}, "percent_of_heat_by_branch": {"1": 5, "2": 10, "3": 13, "4": 7, "5": 5, "6": 5, "7 to 33": 55}, "modes_that_carry_the_most_heat": [{"branch": 3, "at": "q = (1/7, 0, 0)", "equivalent_wavevectors": 2, "frequency_cm-1": 54, "speed_km_per_s": 7.5, "lifetime_ps": null, "percent_of_heat": null}, {"branch": 3, "at": "q = (0, 0, 1/11)", "equivalent_wavevectors": 2, "frequency_cm-1": 53, "speed_km_per_s": 7.9, "lifetime_ps": null, "percent_of_heat": null}, {"branch": 2, "at": "q = (0, 1/5, 1/11)", "equivalent_wavevectors": 4, "frequency_cm-1": 40, "speed_km_per_s": 3.8, "lifetime_ps": null, "percent_of_heat": null}, {"branch": 2, "at": "q = (1/7, 0, −1/11)", "equivalent_wavevectors": 2, "frequency_cm-1": 32, "speed_km_per_s": 3.6, "lifetime_ps": null, "percent_of_heat": null}, {"branch": 2, "at": "q = (1/7, 1/5, 0)", "equivalent_wavevectors": 4, "frequency_cm-1": 46, "speed_km_per_s": 4.0, "lifetime_ps": null, "percent_of_heat": null}, {"branch": 1, "at": "q = (0, 0, 1/11)", "equivalent_wavevectors": 2, "frequency_cm-1": 27, "speed_km_per_s": 3.8, "lifetime_ps": null, "percent_of_heat": null}, {"branch": 4, "at": "q = (0, 1/5, 1/11)", "equivalent_wavevectors": 4, "frequency_cm-1": 93, "speed_km_per_s": 6.4, "lifetime_ps": null, "percent_of_heat": null}, {"branch": 2, "at": "q = (0, 0, 1/11)", "equivalent_wavevectors": 2, "frequency_cm-1": 31, "speed_km_per_s": 4.3, "lifetime_ps": null, "percent_of_heat": null}], "heat_capacity_weighted_anharmonic_linewidth_percent_of_frequency": 6.6, "that_linewidth_without_four_phonon_scattering_percent": 3.7, "cubic_forces_at_classical_thermal_displacements_percent_of_harmonic": 13, "four_phonon_percent_of_heat_carrying_phonons_scattering": 31, "tunnelling_percent_of_conductivity": 32}, "ground_state": {"method": "r²SCAN+U", "program": "dft", "energy_above_hull_meV_per_atom": 19, "magnetic_order": "antiferromagnetic"}, "notes_on_the_results": {"notes": ["The isotopes' scattering is by Tamura's formula, with each atom's density of modes from our own sum over 30,303 wavevectors, in place of phono3py's widths.", "The four-phonon rates are our own sum of the golden rule. Beside the quartic constants, their amplitude has the cubic ones in second order, which cancel much of the quartic term where stiff bonds swing. Here four-phonon scattering still gives much of the mean linewidth. Small errors in the fitted constants can spoil that cancellation, so the linewidth may be too high, and the conductivity too low.", "Resonances, which the three-phonon rates already count, are subtracted from the four-phonon ones, and a rate that then falls below zero is set to zero.", "The direction of the lowest principal value lies 26° from a.", "In a piezoelectric crystal single modes' lifetimes are sensitive to the dynamical quadrupoles, which are left out. So the listed modes have no lifetimes or shares of the heat, and only the speed is given for the carriers.", "The conductivity would be 80% higher without four-phonon scattering, and unchanged in the relaxation-time approximation. The rise without four-phonon scattering is more than those collisions' share suggests, partly since it rests on modes with little other scattering, which are sampled coarsely.", "Our own correction for the longest sound waves, which phono3py's mesh samples poorly, gives 4% of the conductivity.", "The grains' walls are taken to scatter every phonon. The conductivity in grains includes 0.49 W/(m K) of tunnelling, which was calculated again with the walls' scattering added to the modes' widths. The values by axis within one grain include tunnelling.", "Tunnelling isn't calculated again for the mean values without four-phonon scattering and with one isotope of each element, but is held at 0.49 W/(m K).", "By the fitted force constants, the lowest optical mode at Γ is 64 cm⁻¹, with 66% of its kinetic energy on Cu and 26% on O (12% on O3); and the lowest mode of the waves that double the cell, at q = (0, 0, 1/2), is 34 cm⁻¹, with 53% of its kinetic energy on Cu and 36% on O (17% on O3 and 16% on O1). Under 40 cm⁻¹ the fit can be off by tens of cm⁻¹, and can hide a weak instability. A mode can be low because its atoms are heavy, so these shares needn't show which atom is held most loosely.", "At 300 K its phonons are strongly damped. Heat then also shifts their frequencies, which is left out, and can change the value by a third or more.", "A separate calculation of its harmonic spectrum, by frozen waves, found no imaginary mode at its own wavevectors.", "The remaining notes are on the crystal's structure and ground state.", "The crystal lies 19 meV per atom above another structure of this formula, one built by analogy with a form of CuZnP₂O₇, in space group P-1.", "The crystal has moments on Cu, which has no U, and in our tests on such compounds the gap in r²SCAN+U was typically a third of HSE06's."]}, "run_times": {"this_property": ["Drawing of randomly displaced supercells: 3 s on 4 vCPUs (Intel Xeon).", "r²SCAN+U single point, 74 runs (spin-polarised): from 25 s (66 atoms, 2×2×2 k-mesh) to 2.5 min (110 atoms, 18 k-points) on 16 vCPUs (AMD EPYC), summing to 75 min.", "PBEsol+U single point, 4 runs (22 atoms, spin-polarised): from 11 s (24 k-points, light settings) to 20 s (45 k-points) on 4 vCPUs (AMD EPYC), summing to 59 s.", "PBEsol+U single point (22 atoms, 180 k-points, spin-polarised): 17 s on 16 vCPUs (AMD EPYC).", "PBEsol+U search for the lowest filling of the orbitals, 2 runs (22 atoms, 12 k-points, spin-polarised, light settings): 8 to 26 s each on 4 vCPUs (AMD EPYC).", "PBEsol+U relaxation (22 atoms, 45 k-points, spin-polarised, 7 steps): 19 s on 16 vCPUs (AMD EPYC).", "PBEsol+U single point with band energies, 3 runs (22 atoms, 180 k-points, spin-polarised): from 20 s (bands at 35 k-points) to 31 s (bands at 90 k-points) on 16 vCPUs (AMD EPYC), summing to 72 s.", "PBEsol+U DFPT permittivity and Born charges with their ground state (22 atoms, 75 k-points, further k-points of its own for the field's response, spin-polarised): 59 s on 16 vCPUs (AMD EPYC).", "phono3py and our own script, phonon Boltzmann transport with three-phonon scattering and randomly sampled four-phonon processes, after a fit of force constants to given forces (11 atoms, 770 three-phonon q-points): 11 min on 16 vCPUs (AMD EPYC).", "Together these used 24 vCPU-hours."]}}